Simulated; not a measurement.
{"title": "C₃H₈(g) → CH(CH₃)₂* + H*, at two top atoms that face each other across a trough (bare In and bare N) on InN(10-10)", "sort": "dissociative adsorption", "process": "epitaxy on InN from the vapour, or its doping, pretreatment or contamination", "equation": "C₃H₈(g) → CH(CH₃)₂* + H*", "surface": "InN(10-10): the unreconstructed m-plane. It is clean. The site is two top atoms that face each other across a trough (In and N), which are bare. In the equation, * marks a group on the surface.", "molecules": ["propane"], "series": [{"series": "dissociative adsorption, as the crystal changes (reaction: C₃H₈(g) → CH(CH₃)₂* + H*; face: (10-10); cover of the other sites: none; site: two top atoms that face each other across a trough)", "what_changes": "the crystal", "here": "InN, at two top atoms that face each other across a trough (bare In and bare N)"}, {"series": "dissociative adsorption, as the reaction changes (crystal: InN; face: (10-10); cover of the other sites: none; at two top atoms that face each other across a trough (bare In and bare N))", "what_changes": "the reaction", "here": "C₃H₈(g) → CH(CH₃)₂* + H*"}, {"series": "dissociative adsorption, as the site changes (reaction: C₃H₈(g) → CH(CH₃)₂* + H*; crystal: InN; face: (10-10); cover of the other sites: none)", "what_changes": "the site", "here": "at two top atoms that face each other across a trough (bare In and bare N)"}], "method": {"slab": "The slab has 6 atomic layers, and was built at the bulk's r²SCAN+rVV10 lattice constants. Its lowest two layers are held, as is the underside's ending of H. The top's reconstruction and cover were chosen, and weren't tested against others. For this record DFT relaxed all but the 48 held atoms of the slab's 112 (In₄₈N₄₈H₁₆), in a periodic cell of 14.15 by 11.41 Å at 90° (1.61 nm²) that is 25 Å high.", "dft": "Plane-wave PAW DFT in our DFT code, with a cutoff of 510 eV (around which the plane waves fade out), a 2×2 mesh of k-points shifted from Γ by 0.5 and 0.5 of a step, Gaussian smearing of 0.02 eV and a dipole correction. Each gas is one molecule in a box, at the same cutoff. Structures were converged on r²SCAN+rVV10's own forces, to 0.03 eV/Å unless a doubt says otherwise, by our optimiser, in which a learned potential only chooses the next point. Each energy is then a single point with a search for lower electronic states, magnetic ones included. The values in HSE06-D3(BJ), rev-vdW-DF2 and RPBE are such single points on r²SCAN+rVV10's structures, and not those methods' own minima or saddles. RPBE has no dispersion term, so can put a state that dispersion binds, as it does a large adsorbed molecule, far too high.", "search": "Paths were searched with the potential PET-MAD (PET-MAD-S 1.6, learned from r²SCAN without spin), with D3(BJ) added. From 2 choices of reacting atoms it relaxed 95 poses with the bonds half made, tried to climb from 2 of them to saddles, and drove the bonds from 10 other starts, and found 12 paths, repeats included. The choices were of these sorts: CH(CH₃)₂ goes to the In atom and H to the N atom; CH(CH₃)₂ goes to the N atom and H to the In atom. One of the lowest paths was then tried in DFT. Each saddle has a negative curvature in DFT, and was followed down on both sides. A lower path, or another reaction altogether, may exist. Any barrier between the gas and the path's start wasn't searched for in DFT.", "zero_point_terms": "They are harmonic, from the vibrations of 19 atoms at and around the reacting bonds, with all the others held. Each is for r²SCAN+rVV10's own states, and needn't suit a method whose value is between others.", "warnings": "The optimiser's points go through the program's interface for dynamics, which can warn of a trajectory's energy whenever the search jumps to an unrelated structure. A real change of electronic state at a given structure shows against its single point, and is then listed as a doubt."}, "known_errors": ["This sort of step missed our check against measurements. Against 3 measured activation energies of hydrides' and HCl's sticking on Si(001) and Ge(001), with zero-point terms added and the lowest of our mechanisms for each, r²SCAN+rVV10 was off by 0.33 eV on average (98% of their mean size), and too low in each. On the same structures the error was 0.26 eV (77%) in HSE06-D3(BJ), 0.21 eV (62%) in rev-vdW-DF2, 0.19 eV (57%) in RPBE. An apparent activation energy of sticking is only a rough measure of the saddle's energy from the gas.", "In 94 random steps of this kind, a second search with two to four times the tries found a path more than 0.1 eV lower, or one with no barrier, in 6, where barriers averaged 1.0 eV. Six slower ones hadn't ended, and neither search can find a mechanism that wasn't among its routes.", "On our structures, mostly of non-metals, VASP's single points repeated 133 of r²SCAN+rVV10's barriers to 0.008 eV on average (1% of their mean size), and 159 reaction energies to 0.012 eV (1%). A finer k-mesh moved such values by under 0.01 eV on average (under 1%), and by 0.17 eV at most.", "Energies are electronic ones, extrapolated to no smearing, with no zero-point, thermal or entropy terms and no spin–orbit coupling. They hold for this slab and coverage, and the slab's size wasn't varied for this case."], "reacting_bonds": {"site_and_mechanism": "CH(CH₃)₂ goes to the In atom and H to the N atom", "bonds_to_form": ["C113–In2", "H122–N14"], "bonds_to_break": ["C113–H122"]}, "outcome": "One saddle was found on the path.", "values": [{"quantity": "barrier", "definition": "The energy of the saddle less that of the adsorbed complex. The path itself starts 0.04 eV above the latter, and no barrier between those two was calculated.", "eV": {"r²SCAN+rVV10": 0.8, "HSE06-D3(BJ)": 0.84, "rev-vdW-DF2": 0.79, "RPBE": 0.98}, "agreement": "The slab's 3 methods with dispersion span 0.05 eV, or 6% of r²SCAN+rVV10's value.", "zero_point_term_to_add_eV": {"r²SCAN+rVV10": -0.15}}, {"quantity": "saddle's energy from the gas", "definition": "The energy of the saddle less that of the reactants apart. It's negative where the saddle lies below the gas's level.", "eV": {"r²SCAN+rVV10": 0.3, "HSE06-D3(BJ)": 0.3, "rev-vdW-DF2": 0.42, "RPBE": 1.2}, "agreement": "The slab's 3 methods with dispersion agree on the sign, and span 0.12 eV, or 40% of r²SCAN+rVV10's value. RPBE, without dispersion, has the same sign as r²SCAN+rVV10.", "zero_point_term_to_add_eV": {"r²SCAN+rVV10": -0.13}}, {"quantity": "reverse barrier", "definition": "The energy of the saddle less that of the path's end.", "eV": {"r²SCAN+rVV10": 1.53, "HSE06-D3(BJ)": 1.63, "rev-vdW-DF2": 1.49, "RPBE": 1.61}, "agreement": "The slab's 3 methods with dispersion span 0.14 eV, or 9% of r²SCAN+rVV10's value.", "zero_point_term_to_add_eV": {"r²SCAN+rVV10": -0.13}}, {"quantity": "largest rise", "definition": "Each method's own largest rise from one state to a later one, between the reactants and the products, among the states that it calculated. In r²SCAN+rVV10 it's from the adsorbed complex to the saddle.", "eV": {"r²SCAN+rVV10": 0.8, "HSE06-D3(BJ)": 0.84, "rev-vdW-DF2": 0.79, "RPBE": 1.2}, "agreement": "The slab's 3 methods with dispersion span 0.05 eV, or 6% of r²SCAN+rVV10's value.", "zero_point_term_to_add_eV": {"r²SCAN+rVV10": -0.15}}, {"quantity": "adsorption energy", "definition": "The energy of the adsorbed complex less that of the reactants apart. It's negative where the gas binds, before it reacts. Only places near the reacting sites were searched.", "eV": {"r²SCAN+rVV10": -0.5, "HSE06-D3(BJ)": -0.54, "rev-vdW-DF2": -0.36, "RPBE": 0.22}, "agreement": "The slab's 3 methods with dispersion agree on the sign, and span 0.18 eV, or 36% of r²SCAN+rVV10's value. RPBE, without dispersion, has the opposite sign to r²SCAN+rVV10.", "zero_point_term_to_add_eV": {"r²SCAN+rVV10": 0.02}}, {"quantity": "reaction energy", "definition": "The energy of the path's end less that of the reactants apart. It's negative where the step releases energy. The product is the minimum in which this path ends, and may not be the lowest.", "eV": {"r²SCAN+rVV10": -1.23, "HSE06-D3(BJ)": -1.33, "rev-vdW-DF2": -1.07, "RPBE": -0.41}, "agreement": "The slab's 3 methods with dispersion agree on the sign, and span 0.26 eV, or 21% of r²SCAN+rVV10's value. RPBE, without dispersion, has the same sign as r²SCAN+rVV10.", "zero_point_term_to_add_eV": {"r²SCAN+rVV10": 0.0}}], "rate_constants": {"about": "log₁₀ of rates in s⁻¹ over one saddle at one site, by harmonic transition-state theory. Each takes its method's energies, and r²SCAN+rVV10's quantum vibrations of the atoms that the zero-point terms cover, with those under 50 cm⁻¹ raised to that. The spread is that of the methods with dispersion. It isn't the whole error, since tunnelling, other paths, anharmonic motion and the other atoms' entropy are left out. None is given where a barrier is too low for the theory, or from a molecule that the method binds by under 3kT. They haven't been checked against measurements, and aren't rates of growth or etching.", "tables": [{"of": "From the gas over the saddle. It's for a free site and an ideal gas at 1 Torr, and holds while adsorbed molecules mostly desorb again. None is given where they would mostly fill the site.", "rates": [{"celsius": 400, "log10_per_second": {"r²SCAN+rVV10": -0.3, "HSE06-D3(BJ)": -0.3, "rev-vdW-DF2": -1.2, "RPBE": -7.0}, "spread_in_decades": 0.9}, {"celsius": 550, "log10_per_second": {"r²SCAN+rVV10": 0.1, "HSE06-D3(BJ)": 0.1, "rev-vdW-DF2": -0.7, "RPBE": -5.4}, "spread_in_decades": 0.8}, {"celsius": 700, "log10_per_second": {"r²SCAN+rVV10": 0.4, "HSE06-D3(BJ)": 0.4, "rev-vdW-DF2": -0.2, "RPBE": -4.3}, "spread_in_decades": 0.6}]}, {"of": "From the adsorbed complex over the saddle. The molecule can desorb instead, so this doesn't rank gases by how readily they react.", "rates": [{"celsius": 400, "log10_per_second": {"r²SCAN+rVV10": 7.1, "HSE06-D3(BJ)": 6.8, "rev-vdW-DF2": 7.2, "RPBE": null}, "spread_in_decades": 0.4}, {"celsius": 550, "log10_per_second": {"r²SCAN+rVV10": 8.0, "HSE06-D3(BJ)": 7.8, "rev-vdW-DF2": 8.1, "RPBE": null}, "spread_in_decades": 0.3}, {"celsius": 700, "log10_per_second": {"r²SCAN+rVV10": 8.6, "HSE06-D3(BJ)": 8.4, "rev-vdW-DF2": 8.7, "RPBE": null}, "spread_in_decades": 0.3}]}, {"of": "Backwards from the path's end over the saddle.", "rates": [{"celsius": 400, "log10_per_second": {"r²SCAN+rVV10": 2.2, "HSE06-D3(BJ)": 1.5, "rev-vdW-DF2": 2.6, "RPBE": 1.7}, "spread_in_decades": 1.1}, {"celsius": 550, "log10_per_second": {"r²SCAN+rVV10": 4.2, "HSE06-D3(BJ)": 3.6, "rev-vdW-DF2": 4.5, "RPBE": 3.7}, "spread_in_decades": 0.9}, {"celsius": 700, "log10_per_second": {"r²SCAN+rVV10": 5.6, "HSE06-D3(BJ)": 5.1, "rev-vdW-DF2": 5.8, "RPBE": 5.1}, "spread_in_decades": 0.7}]}]}, "states": {"about": "All of these are r²SCAN+rVV10's, unless a key names another method. An atom's number is its place in the cell, and a bonded neighbour is any atom within about 1.3 times the sum of the covalent radii, which at a saddle can be a mere contact. Energies count from the surface before the step, with any arriving gas far away. An imaginary wavenumber is from DFT's curvature along a direction that the optimiser's model gave, so its size is a lower limit. A slab's gap and edges are those of the whole thin slab at its k-points, surface states and underside included, so they aren't the material's own. Those points omit Γ, so they can overstate even the slab's gap, and serve only to compare states. Where a molecule has no bound empty level, its LUMO is a state of its box. The dipole is the whole cell's, and is positive where its positive end is on top.", "in_order": [{"state": "the surface before the step", "is": "a minimum", "bonded_neighbours_Å": {"In2": "N6 2.04, N23 2.12, N22 2.12", "N14": "In10 2.04, In18 2.11, In19 2.11"}, "bader_charges_e": {"In2": 1.42, "N14": -1.45}, "gap_eV": {"r²SCAN+rVV10": 1.18, "HSE06-D3(BJ)": 1.8}, "band_edges_from_the_vacuum_eV": {"r²SCAN+rVV10": {"highest_filled": -5.43, "lowest_empty": -4.24}, "HSE06-D3(BJ)": {"highest_filled": -5.75, "lowest_empty": -3.95}}, "dipole_e_Å": 0.51}, {"state": "the arriving gas", "is": "a molecule of C₃H₈", "lengths_Å": {"C113–H122": 1.09}, "bonded_neighbours_Å": {"C113": "H122 1.09, H123 1.09, C118 1.52, C114 1.52", "H122": "C113 1.09"}, "bader_charges_e": {"C113": 0.09, "H122": -0.03}, "homo_lumo_gap_eV": {"r²SCAN+rVV10": 7.92, "HSE06-D3(BJ)": 8.3}}, {"state": "the adsorbed complex", "is": "a minimum off the path, the lowest that was found with the gas whole, which may lie at another site", "energy_eV": -0.5, "lengths_Å": {"C113–H122": 1.1, "H119–In3": 2.59, "H121–In3": 2.59}, "bonded_neighbours_Å": {"In3": "N7 2.04, N23 2.12, N24 2.12", "C113": "H123 1.09, H122 1.10, C114 1.52, C118 1.52", "H119": "C118 1.10", "H121": "C118 1.10", "H122": "C113 1.10"}, "bader_charges_e": {"In3": 1.47, "C113": 0.08, "H119": -0.02, "H121": -0.02, "H122": -0.06, "sum over the atoms from the gas": -0.01}, "gap_eV": {"r²SCAN+rVV10": 1.19, "HSE06-D3(BJ)": 1.81}, "dipole_e_Å": 0.73}, {"state": "the path's start", "is": "a minimum", "energy_eV": -0.46, "lengths_Å": {"C113–In2": 2.9, "H122–N14": 2.39, "C113–H122": 1.11}}, {"state": "the saddle", "is": "a saddle", "energy_eV": 0.3, "lengths_Å": {"C113–In2": 2.49, "H122–N14": 1.35, "C113–H122": 1.41}, "angles_deg": {"H122–C113–In2": 74, "C113–H122–N14": 167}, "imaginary_wavenumber_per_cm": 1429, "bonded_neighbours_Å": {"In2": "N6 2.08, N23 2.16, N22 2.16, C113 2.49", "N14": "H122 1.35, In10 2.09, In18 2.16, In19 2.16", "C113": "H123 1.11, C114 1.53, C118 1.53, In2 2.49", "H122": "N14 1.35"}, "bader_charges_e": {"In2": 1.52, "N14": -1.44, "C113": -0.31, "H122": 0.35, "sum over the atoms from the gas": -0.02}, "gap_eV": {"r²SCAN+rVV10": 1.01, "HSE06-D3(BJ)": 1.64}, "dipole_e_Å": 0.68}, {"state": "the path's end", "is": "a minimum", "energy_eV": -1.23, "lengths_Å": {"C113–In2": 2.21, "H122–N14": 1.02, "C113–H122": 3.09}, "bonded_neighbours_Å": {"In2": "N6 2.12, N23 2.24, N22 2.24, C113 2.21", "N14": "H122 1.02, In10 2.13, In19 2.20, In18 2.20", "C113": "H123 1.10, C114 1.52, C118 1.52, In2 2.21", "H122": "N14 1.02"}, "bader_charges_e": {"In2": 1.43, "N14": -1.4, "C113": -0.26, "H122": 0.36, "sum over the atoms from the gas": -0.02}, "gap_eV": {"r²SCAN+rVV10": 0.84, "HSE06-D3(BJ)": 1.44}, "dipole_e_Å": 0.65}]}, "structures": {"about": "Positions in Å of the reacting groups and the atoms that hold them, with the vacuum along +z. The slab is periodic in its plane, so two bonded atoms may be printed a cell apart. The minima and saddles are r²SCAN+rVV10's.", "the path's start": "In2 5.31 3.01 14.58; N6 5.31 5.04 14.84; In10 5.31 -2.72 14.53; N14 5.31 -0.70 14.82; In18 3.54 -0.04 13.88; In19 7.07 -0.04 13.88; N22 3.54 2.12 13.78; N23 7.07 2.12 13.78; C113 5.29 1.73 17.18; C114 3.99 1.29 17.86; H115 3.11 1.66 17.32; H116 3.93 0.20 17.88; H117 3.94 1.67 18.88; C118 6.55 1.24 17.88; H119 6.56 0.15 17.91; H120 7.45 1.56 17.36; H121 6.60 1.62 18.90; H122 5.29 1.26 16.18; H123 5.31 2.83 17.12", "the saddle": "In2 5.31 2.81 14.75; N6 5.31 4.89 14.84; In10 5.31 -2.63 14.57; N14 5.31 -0.56 14.80; In18 3.47 -0.01 13.81; In19 7.14 -0.01 13.81; N22 3.52 2.12 13.76; N23 7.10 2.12 13.76; C113 5.30 1.36 16.77; C114 4.02 0.85 17.41; H115 3.13 1.31 16.97; H116 3.91 -0.23 17.25; H117 3.99 1.04 18.49; C118 6.57 0.80 17.42; H119 6.61 -0.28 17.29; H120 7.48 1.20 16.97; H121 6.60 1.01 18.50; H122 5.31 0.49 15.66; H123 5.33 2.45 16.99", "the path's end": "In2 5.31 2.97 15.01; N6 5.31 5.08 14.78; In10 5.31 -2.93 14.52; N14 5.31 -0.82 14.75; In18 3.49 0.02 13.83; In19 7.12 0.02 13.83; N22 3.60 2.15 13.81; N23 7.02 2.15 13.81; C113 5.30 2.24 17.10; C114 4.03 1.47 17.45; H115 3.13 2.08 17.29; H116 3.90 0.56 16.87; H117 4.02 1.18 18.51; C118 6.57 1.48 17.47; H119 6.71 0.57 16.88; H120 7.46 2.09 17.31; H121 6.56 1.18 18.52; H122 5.31 -0.53 15.73; H123 5.29 3.19 17.65"}, "run_times": ["relaxations with the learned potential PET-MAD and D3(BJ) (112 atoms): 45 s on 8 vCPUs (AMD EPYC).", "search for the step's paths with the learned potential PET-MAD and D3(BJ) (123 atoms): 1,745 s on 16 vCPUs (AMD EPYC).", "r²SCAN+rVV10 relaxation in our DFT code, with the learned potential PET-MAD choosing the steps, 4 runs (112 to 123 atoms): 50 to 759 s each on 16 vCPUs (AMD EPYC, Intel Xeon).", "r²SCAN+rVV10 single point in our DFT code, with a search for lower electronic states, 7 runs (112 to 123 atoms): 121 to 643 s each on 16 vCPUs (AMD EPYC, Intel Xeon).", "r²SCAN+rVV10 relaxation of a molecule in our DFT code, with the learned potential PET-MAD choosing the steps (11 atoms): 15 s on 8 vCPUs (AMD EPYC).", "r²SCAN+rVV10 single point of a molecule in our DFT code, with a search for lower electronic states (11 atoms): 20 s on 8 vCPUs (AMD EPYC).", "r²SCAN+rVV10 search for saddles and their ends in our DFT code, with the learned potential PET-MAD choosing the steps (123 atoms): 619 s on 16 vCPUs (AMD EPYC).", "rev-vdW-DF2 single point of a molecule in our DFT code, with a search for lower electronic states (11 atoms): 13 s on 8 vCPUs (AMD EPYC).", "RPBE single point of a molecule in our DFT code, with a search for lower electronic states (11 atoms): 7 s on 8 vCPUs (AMD EPYC).", "HSE06-D3(BJ) single point of a molecule in our DFT code, with a search for lower electronic states (11 atoms): 15 s on 8 vCPUs (AMD EPYC).", "rev-vdW-DF2 single point in our DFT code, with a search for lower electronic states (112 atoms): 107 s on 16 vCPUs (AMD EPYC).", "RPBE single point in our DFT code, with a search for lower electronic states (112 atoms): 62 s on 16 vCPUs (AMD EPYC).", "HSE06-D3(BJ) single point in our DFT code, with a search for lower electronic states (112 atoms): 29 s on one H200.", "rev-vdW-DF2 single points on 3 structures in our DFT code, with a search for lower electronic states (123 atoms): 496 s on 16 vCPUs (AMD EPYC).", "RPBE single points on 3 structures in our DFT code, with a search for lower electronic states (123 atoms): 438 s on 16 vCPUs (AMD EPYC).", "HSE06-D3(BJ) single points on 3 structures in our DFT code, with a search for lower electronic states (123 atoms): 81 s on one H100.", "r²SCAN+rVV10 force constants by finite differences in our DFT code, 4 runs (112 to 123 atoms): 2,025 to 2,222 s each on 16 vCPUs (AMD EPYC, Intel Xeon).", "r²SCAN+rVV10 force constants by finite differences in our DFT code (11 atoms): 126 s on 8 vCPUs (AMD EPYC)."]}